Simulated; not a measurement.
{"subject": "Diffusion of one Ag adatom at a B step (with a triangular microfacet) of Co(0001)", "series": ["Adatoms at a B step (with a triangular microfacet) of Co(0001), in which the adatom changes", "Ag adatoms at a B step (with a triangular microfacet) of metals' close-packed faces, in which the substrate's metal changes"], "substrate": "The cell has Co₁₀₈ and one adatom, in 7.55 × 17.90 Å at 90°, and is 24.6 Å high. It was cut from the hcp crystal (a = 2.516 Å in RPBE, and r²SCAN+rVV10's c/a of 1.626), with close-packed rows along x, and its lowest 54 atoms are held. The slab is the vicinal (1 0 -1 8) face, whose straight steps have no kinks and lie only four or five rows apart. In RPBE the slab's moments of over 0.3 μB are all parallel. The clean slab was relaxed in each semilocal method, also from one random shake, which found nothing lower by over 0.02 eV. No other reconstruction was tried, whatever the real face does.", "method": {"RPBE": "Plane-wave PAW in the DFT code, with a cutoff of 420 eV (the middle of a smooth one), 4 × 2 k-points shifted off Γ, Gaussian smearing of 0.15 eV extrapolated to zero, and a dipole correction. Spin is collinear, with a free moment. Each site and saddle is converged to 0.03 eV/Å on DFT's own forces, and each saddle's DFT curvature along its path is negative or nearly zero, unless a doubt says otherwise. Forces had an SCF tolerance of 1e-6 eV an atom, which is looser than the default. Each energy had the default, and the program's search for lower electronic states. In a magnetic slab that search keeps the order of the slab's moments.", "r²SCAN+rVV10": "Converged in the same way at its own lattice constant (-2.1%), with a cutoff of 510 eV. It had a search of its own, from RPBE's paths.", "search": "The learned potential PET-OMat-S v1.0.0, corrected to this case's 35 RPBE points, proposed the structures. From 16 unlike places it found 7 sites and traced 4 paths between sites, and 3 exchanges with one surface atom, of which DFT followed the lowest if it came within about 0.6 eV of the hops. Every energy here is DFT's, but which sites a saddle joins, and the stability of each point in other directions, rest on that corrected potential.", "left_out": "The energies have no zero-point or thermal part, and no spin–orbit coupling. The cell is neutral, and the surface has no defects but those named."}, "known_errors": ["Against 5 measured barriers along steps, r²SCAN+rVV10's median error is 35% (0.27 eV), and against 10 measured Ehrlich–Schwoebel barriers it is 0.15 eV (120% of their mean size), with 0.68 eV the worst. PBEsol's are 39% and 136%, and RPBE's 30% and 98%. Always guessing the median measured value would err by 18% and 0.05 eV (44%), so both miss our marks. It was noticed afterwards that one measured descent probably counts from a trap at the step's brink. Counted so, r²SCAN+rVV10's median error falls to 0.10 eV (85%), which still misses. Real steps have kinks, at which descent can be easier. On flat faces, mostly of metals, r²SCAN+rVV10's barriers have a median error of 26% against 87 measurements, which misses our mark of 20%.", "Against 26 measured adsorption energies of metal atoms, nearly all on metals, r²SCAN+rVV10's median error is 26% (0.53 eV; always guessing the measured median gives 15%), and it binds too strongly in 21. That misses our mark of 10%.", "A harder search from other starts, begun on another potential, was made for 7 random cases of this sort (1 slower one had not ended, and may do worse). It changed none of 27 barriers by over 0.03 eV, and 1 more had a value in only one of the searches. Rearranged structures are only met by chance, and it met one over 0.1 eV below the usual search's lowest in none of those cases.", "In 4 random cases at steps, one more layer with a finer k-mesh and more vacuum changed barriers by a mean of 0.02 eV (4% of their mean size) and at most 0.05 eV, and adsorption energies by a mean of 0.01 eV (1% or less of their mean size) and at most 0.01 eV. It changed one case's Ehrlich–Schwoebel barriers by more, from +0.09 to -0.06 eV by a hop, and from -0.07 to -0.16 by exchange. Wider terraces weren't tried. "], "meanings": "An adsorption energy is from the clean slab and the free atom, and is negative where the atom binds. The terrace's hop runs along the step, between the first and second rows behind the edge's own. A barrier for descending counts from the lowest site at the brink, or from the terrace's if the brink has none. An Ehrlich–Schwoebel barrier is the descent's saddle less that of the terrace's hop. In an exchange the adatom takes the place of an atom of the edge, and pushes it out to the step's foot. Exchange on the terrace and along the foot isn't covered, though on some (100) faces it is the terrace's easier move.", "energies_eV": {"barrier for hopping on the terrace": {"RPBE": 0.034, "r²SCAN+rVV10": 0.033}, "barrier for hopping along the step's foot": {"RPBE": 0.235, "r²SCAN+rVV10": 0.221}, "barrier for descending by a hop": {"RPBE": 0.389, "r²SCAN+rVV10": 0.452}, "Ehrlich–Schwoebel barrier, by a hop": {"RPBE": 0.351, "r²SCAN+rVV10": 0.445}, "barrier for descending by exchange": {"RPBE": 0.726, "r²SCAN+rVV10": 0.318}, "Ehrlich–Schwoebel barrier, by exchange": {"RPBE": 0.688, "r²SCAN+rVV10": 0.311}, "energy at the step's foot, from the terrace": {"RPBE": -0.255, "r²SCAN+rVV10": -0.397}, "adsorption energy at the step's foot": {"RPBE": -2.217, "r²SCAN+rVV10": -3.205}}, "rates_per_second": {"about": "At 25, 100, 250 and 400 °C, for crossing one copy of that saddle from the site that its barrier counts from, by transition-state theory with no tunnelling or recrossing. Every method takes RPBE's prefactors, which treat the adatom alone, on a held slab, as a quantum harmonic oscillator. The prefactors haven't been checked against measurements, and an error of 0.1 eV in a barrier changes a rate 49-fold at 25 °C and 5.6-fold at 400 °C.", "hopping on the terrace": {"prefactor": "8.8e11, 8.8e11, 8.8e11, 8.8e11 (from vibrations of 1.2, 1.3 and 3.6 THz at the site, and 1.7 and 3.7 THz across the saddle)", "RPBE": "2.3e11, 3.0e11, 4.1e11, 4.9e11", "r²SCAN+rVV10": "2.4e11, 3.1e11, 4.2e11, 5.0e11"}, "hopping along the step's foot": {"prefactor": "1.3e12, 1.3e12, 1.3e12, 1.3e12 (from vibrations of 1.6, 2.3 and 3.3 THz at the site, and 2.8 and 3.3 THz across the saddle)", "RPBE": "1.4e8, 8.8e8, 7.2e9, 2.3e10", "r²SCAN+rVV10": "2.4e8, 1.4e9, 9.8e9, 2.9e10"}, "descending by a hop": {"prefactor": "9.1e11, 9.1e11, 9.1e11, 9.1e11 (from vibrations of 1.2, 1.3 and 3.6 THz at the site, and 1.8 and 3.4 THz across the saddle)", "RPBE": "2.4e5, 5.1e6, 1.6e8, 1.1e9", "r²SCAN+rVV10": "2.1e4, 7.2e5, 4.0e7, 3.8e8"}, "descending by exchange": {"prefactor": "8.8e11, 8.8e11, 8.8e11, 8.8e11 (assumed to be that for hopping on the terrace, so these rates may be tenfold off or more)", "RPBE": "4.7e-1, 1.4e2, 8.9e4, 3.2e6", "r²SCAN+rVV10": "3.7e6, 4.4e7, 7.6e8, 3.6e9"}}, "sites_and_saddles_in_RPBE": {"terrace site": {"nearest_neighbours_A": "2 Co at 2.66, 1 Co at 2.67", "distance_beyond_the_edge's_row_A": -2.83, "height_over_the_edge's_row_A": 2.3, "most_displaced_atom_of_the_slab": "Co, by 0.02 Å", "adatom's_Bader_charge_e": -0.02, "adatom's_Hirshfeld_moment_muB_along_the_top_layer's": 0.0, "change_in_the_work_function_eV": -0.27, "atoms_around_the_adatom_A": "Ag 0.00 0.00 0.00; Co 1.27 1.19 -2.02; Co -1.27 1.19 -2.02; Co 0.00 -0.93 -2.51; Co 0.00 3.26 -1.59; Co 2.51 -0.92 -2.49; Co -2.51 -0.92 -2.49"}, "saddle on the terrace": {"energy_over_the_terrace_site_eV": 0.034, "nearest_neighbours_A": "1 Co at 2.59, 1 Co at 2.60, 1 Co at 3.06, 1 Co at 3.08", "distance_beyond_the_edge's_row_A": -3.21, "height_over_the_edge's_row_A": 2.31, "most_displaced_atom_of_the_slab": "Co, by 0.06 Å", "adatom's_Bader_charge_e": -0.02, "adatom's_Hirshfeld_moment_muB_along_the_top_layer's": 0.0, "change_in_the_work_function_eV": -0.27, "adatom's_rough_share_of_the_motion_along_the_path": 0.98, "atoms_around_the_adatom_A": "Ag 0.00 0.00 0.00; Co 0.63 1.58 -1.96; Co -0.66 -0.57 -2.45; Co 1.84 -0.55 -2.38; Co -1.88 1.53 -1.90; Co 3.14 1.55 -1.93; Co 0.61 -2.68 -2.90; Co -0.65 3.65 -1.51; Co -3.17 -0.56 -2.41"}, "site at the brink": {"energy_over_the_terrace_site_eV": -0.004, "nearest_neighbours_A": "2 Co at 2.66, 1 Co at 2.68", "distance_beyond_the_edge's_row_A": -1.39, "height_over_the_edge's_row_A": 2.28, "most_displaced_atom_of_the_slab": "Co, by 0.02 Å", "adatom's_Bader_charge_e": -0.05, "adatom's_Hirshfeld_moment_muB_along_the_top_layer's": 0.0, "change_in_the_work_function_eV": -0.25, "atoms_around_the_adatom_A": "Ag 0.00 0.00 0.00; Co -1.27 -0.22 -2.33; Co 1.27 -0.22 -2.32; Co 0.00 1.88 -1.92; Co 0.00 -2.32 -2.80; Co -2.51 1.87 -1.89; Co 2.52 1.87 -1.89"}, "saddle of the descent by a hop": {"energy_over_the_terrace_site_eV": 0.385, "nearest_neighbours_A": "2 Co at 2.60", "distance_beyond_the_edge's_row_A": 1.27, "height_over_the_edge's_row_A": 1.89, "most_displaced_atom_of_the_slab": "Co, by 0.04 Å", "adatom's_Bader_charge_e": -0.08, "adatom's_Hirshfeld_moment_muB_along_the_top_layer's": 0.01, "change_in_the_work_function_eV": -0.17, "adatom's_rough_share_of_the_motion_along_the_path": 0.99, "atoms_around_the_adatom_A": "Ag 0.00 0.00 0.00; Co -1.29 -0.80 -2.11; Co 1.29 -0.80 -2.11; Co 0.00 0.44 -3.78; Co 0.00 -2.89 -2.54; Co -1.26 2.53 -3.35; Co 1.26 2.54 -3.35; Co -3.77 -0.80 -2.12"}, "saddle of the descent by exchange": {"energy_over_the_terrace_site_eV": 0.721, "nearest_neighbours_A": "1 Co at 2.62, 1 Co at 2.66, 1 Co at 2.68, 1 Co at 2.83, 1 Co at 2.90", "distance_beyond_the_edge's_row_A": -0.21, "height_over_the_edge's_row_A": 1.4, "most_displaced_atom_of_the_slab": "Co, by 1.90 Å, with its neighbours 1 Co at 2.24, 1 Co at 2.30, 1 Co at 2.57, 1 Ag at 2.62, 1 Co at 2.63 Å", "adatom's_Bader_charge_e": -0.18, "adatom's_Hirshfeld_moment_muB_along_the_top_layer's": 0.02, "change_in_the_work_function_eV": -0.11, "adatom's_rough_share_of_the_motion_along_the_path": 0.25, "atoms_around_the_adatom_A": "Ag 0.00 0.00 0.00; Co -0.64 2.31 -1.07; Co 1.22 -1.59 -1.75; Co -1.31 -1.57 -1.74; Co 2.48 0.49 -1.27; Co -2.52 0.58 -1.31; Co -0.04 -0.37 -3.46; Co 1.17 1.77 -2.89; Co -1.31 1.72 -3.12"}, "site at the step's foot": {"energy_over_the_terrace_site_eV": -0.255, "nearest_neighbours_A": "2 Co at 2.71, 1 Co at 2.74, 1 Co at 2.76, 1 Co at 2.77", "distance_beyond_the_edge's_row_A": 2.43, "height_over_the_edge's_row_A": 0.35, "most_displaced_atom_of_the_slab": "Co, by 0.03 Å", "adatom's_Bader_charge_e": -0.06, "adatom's_Hirshfeld_moment_muB_along_the_top_layer's": 0.01, "change_in_the_work_function_eV": -0.12, "atoms_around_the_adatom_A": "Ag 0.00 0.00 0.00; Co -1.26 1.08 -2.13; Co 1.28 1.08 -2.13; Co 0.01 -1.04 -2.53; Co -1.26 -2.30 -0.87; Co 1.28 -2.30 -0.87; Co 0.01 3.17 -1.64; Co -2.51 -1.04 -2.54; Co 2.53 -1.04 -2.54"}, "saddle along the step's foot": {"energy_over_the_terrace_site_eV": -0.02, "nearest_neighbours_A": "1 Co at 2.53, 1 Co at 2.59, 2 Co at 3.01", "distance_beyond_the_edge's_row_A": 2.44, "height_over_the_edge's_row_A": 0.39, "most_displaced_atom_of_the_slab": "Co, by 0.13 Å", "adatom's_Bader_charge_e": -0.01, "adatom's_Hirshfeld_moment_muB_along_the_top_layer's": 0.0, "change_in_the_work_function_eV": -0.13, "adatom's_rough_share_of_the_motion_along_the_path": 0.97, "atoms_around_the_adatom_A": "Ag 0.00 0.00 0.00; Co 0.00 1.13 -2.27; Co 0.00 -2.41 -0.93; Co -1.24 -1.03 -2.54; Co 1.25 -1.03 -2.54; Co -2.51 1.06 -2.15; Co 2.51 1.06 -2.15; Co -2.50 -2.29 -0.91; Co 2.51 -2.29 -0.91; Co -1.26 3.19 -1.70; Co 1.26 3.19 -1.70"}}, "clean_surface": {"work_function_eV": {"RPBE": 4.44, "r²SCAN+rVV10": 4.71}, "largest_Hirshfeld_moment_of_an_atom_muB": {"RPBE": 1.9, "r²SCAN+rVV10": 2.01}}, "free_atom": {"moment_muB": {"RPBE": 1.0, "r²SCAN+rVV10": 1.0}}, "run_times": ["r²SCAN+rVV10 relaxation of a bulk metal in the DFT code (2 atoms): 14 s on 8 vCPUs (AMD EPYC).", "r²SCAN+rVV10 relaxation of a clean slab (108 atoms): 947 s on 16 vCPUs (AMD EPYC).", "RPBE relaxation of a bulk metal in the DFT code (2 atoms): 13 s on 8 vCPUs (AMD EPYC).", "RPBE relaxation of a clean slab, 2 runs (108 atoms): 73 to 461 s each on 16 vCPUs (AMD EPYC).", "search for sites and paths on the learned potential PET-OMat-S v1.0.0 (109 atoms): 234 s on 8 vCPUs (AMD EPYC).", "RPBE single points that steer the search in the DFT code, 8 runs (109 atoms): 259 to 772 s each on 16 vCPUs (AMD EPYC, AMD EPYC 9755, Intel Xeon, Intel Xeon 6975P-C).", "search for sites and paths on the learned potential PET-OMat-S v1.0.0, corrected to the DFT points so far, 7 runs (109 atoms): 221 to 487 s each on 8 vCPUs (AMD EPYC).", "RPBE points that settle a minimum, and its search for lower states, in the DFT code, 4 runs (109 atoms): 560 to 934 s each on 16 vCPUs (AMD EPYC, AMD EPYC 9755, Intel Xeon).", "RPBE points that settle a saddle, and its search for lower states, in the DFT code, 4 runs (109 atoms): 497 to 864 s each on 16 vCPUs (AMD EPYC, Intel Xeon, Intel Xeon 6975P-C).", "RPBE single point of a clean slab, with the search for lower states, in the DFT code (108 atoms): 435 s on 16 vCPUs (AMD EPYC).", "RPBE states of a free atom in the DFT code (1 atoms): 10 s on 8 vCPUs (AMD EPYC).", "RPBE single points for the adatom's vibrations in the DFT code, 6 runs (109 atoms): 750 to 1,313 s each on 16 vCPUs (AMD EPYC, AMD EPYC 9755, Intel Xeon, Intel Xeon 6975P-C).", "r²SCAN+rVV10 single point of a clean slab, with the search for lower states, in the DFT code (108 atoms): 1,013 s on 16 vCPUs (AMD EPYC).", "r²SCAN+rVV10 states of a free atom in the DFT code (1 atoms): 31 s on 8 vCPUs (AMD EPYC).", "r²SCAN+rVV10 points that settle a minimum, and its search for lower states, in the DFT code, 3 runs (109 atoms): 876 to 1,140 s each on 32 vCPUs (AMD EPYC, AMD EPYC 9755, Intel Xeon).", "r²SCAN+rVV10 points that settle a saddle, and its search for lower states, in the DFT code, 4 runs (109 atoms): 976 to 1,902 s each on 32 vCPUs (AMD EPYC, AMD EPYC 9755, Intel Xeon).", "r²SCAN+rVV10 single points that steer the search in the DFT code, 4 runs (109 atoms): 26 to 31 s each on one H100.", "r²SCAN+rVV10 points that settle a minimum, and its search for lower states, in the DFT code (109 atoms): 53 s on one H100."]}